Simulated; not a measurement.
{"formula": "C9H21P", "space_group": "P-1", "property": "doping limits", "method": {"name": "r²SCAN+rVV10 supercells of the charged native defects, at one k-point, corrected for their size, and set against HSE06's band edges", "program": "VASP 6.6.1, with our DFT code for the band edges and the permittivity, and pydefect 0.10.1 for the correction", "known_error": "Where two crystals' limits differed by 0.75 eV or more, the one with the lower value had reached the higher measured carrier density in 26 of 26 p-type pairs, mostly against three oxides, and 36 of 47 n-type ones, and in wide gaps the limits can be too hopeful by 0.7 eV or more."}, "notes": ["A limit is the Fermi level at which the first of these native defects costs nothing, and says nothing of whether a dopant dissolves or is shallow.", "The remaining notes are on the crystal's structure and ground state.", "In a crystal of molecules, the gap in r²SCAN+rVV10 was typically 35 to 45% narrower than by G₀W₀ in our tests."], "values": {"host_band_gap_eV": 5.62, "p_type_limit_above_valence_band_eV": 1.03, "n_type_limit_below_conduction_band_eV": 0.6, "growth_for_these_limits": "the only one that competing phases leave"}, "structure": {"cell": {"a": 5.468, "b": 7.825, "c": 11.693, "alpha": 95.89, "beta": 94.71, "gamma": 93.36}, "sites": [["C", "2i", 0.0079, 0.0949, 0.2414], ["C", "2i", 0.0288, 0.5384, 0.7519], ["C", "2i", 0.2216, 0.3258, 0.4367], ["C", "2i", 0.2255, 0.3823, 0.9109], ["C", "2i", 0.2385, 0.5419, 0.8469], ["C", "2i", 0.2491, 0.1015, 0.1844], ["C", "2i", 0.2559, 0.1855, 0.517], ["C", "2i", 0.2821, 0.9336, 0.1106], ["C", "2i", 0.4727, 0.2291, 0.6078], ["H", "2i", -0.0003, -0.0153, 0.2921], ["H", "2i", 0.0269, 0.4191, 0.6936], ["H", "2i", 0.0557, 0.3728, 0.9535], ["H", "2i", 0.0864, 0.1637, 0.559], ["H", "2i", 0.1484, 0.9298, 0.8245], ["H", "2i", 0.1494, 0.4636, 0.2112], ["H", "2i", 0.1392, 0.9101, 0.0386], ["H", "2i", 0.2057, 0.4498, 0.4879], ["H", "2i", 0.2356, 0.6579, 0.9078], ["H", "2i", 0.228, 0.2658, 0.8509], ["H", "2i", 0.2549, 0.2079, 0.1305], ["H", "2i", 0.2826, 0.0634, 0.4665], ["H", "2i", 0.2698, 0.8238, 0.161], ["H", "2i", 0.3798, 0.3826, 0.9764], ["H", "2i", 0.3843, 0.3419, 0.389], ["H", "2i", 0.4041, 0.129, 0.2505], ["H", "2i", 0.4146, 0.5532, 0.8088], ["H", "2i", 0.3564, 0.7546, 0.4335], ["H", "2i", 0.4604, 0.9352, 0.0749], ["H", "2i", 0.4501, 0.3495, 0.661], ["H", "2i", 0.4913, 0.1272, 0.6645], ["P", "2i", 0.0636, 0.7163, 0.6607]], "relaxed_in": "r²SCAN+rVV10", "starting_structure": "a measured one from the Crystallography Open Database"}, "ground_state": {"method": "r²SCAN+rVV10", "program": "our DFT code", "energy_above_hull_meV_per_atom": 45, "magnetic_order": "none"}, "notes_on_the_results": {"notes": ["The limits are from vacancies of C, H and P; interstitial C, H and P; the antisites C on H, C on P, H on C, H on P, P on C and P on H. Of the sites of C and H, only three each were calculated. Net charges are in brackets, with any spin. The elements' usual charges are no guide here, so each is taken with its electrons paired at growing charges of both signs, up to one that is too great for it, and beyond 4 only as far as its ions' full charges lead. Unpaired electrons are tried where one of those states has a level for them. A listed state needn't be the defect's stable one anywhere in the gap, and at a high charge may include carriers that the host traps beside it. A defect that rebuilds its bonds in a way that wasn't calculated may cost less, which would make a limit too hopeful. The supercell has 124 atoms, and its images lie 9.3 Å apart. There, at one mean-value k-point, away from Γ, VASP relaxed 236 defect structures with PBEsol, and then, with r²SCAN+rVV10, each defect's best at each charge that it held. A relaxation stops, often at its first step in the second functional, once it is predicted to gain under 4 meV more in the first or 8 meV in the second, and that gain is counted. One that runs out of steps may have up to 50 meV left. The size correction (after Kumagai and Oba) uses a static permittivity of 2.5 to 2.7 by axis.", "Aligned by the mean electrostatic potential, HSE06's valence-band top lies 0.46 eV below r²SCAN+rVV10's, and its conduction-band bottom 0.41 eV above r²SCAN+rVV10's, whose gap is 4.75 eV with the supercell's settings. The chemical potentials are bounded by the crystal's competing phases, calculated in our DFT code with r²SCAN+rVV10 at 0 K, and by H₂ at 1000 K and 1 bar, with free energies from CODATA and the NIST-JANAF tables. Any lower form of its own formula is ignored. These energies put the crystal 45 meV per atom above its competing phases of other formulas, so it is taken as level with them, which narrows the chemical potentials' range or fixes them.", "p-type limit: 1.03 eV, counted from the valence-band top into the gap. With the Fermi level there, interstitial H (+) costs nothing. This is with chemical potentials, counted from the elements at 0 K, of 0.00 eV for C, −0.32 eV for H and 0.00 eV for P, in equilibrium with elemental C, elemental P and solid CH₄ from the Materials Project. By these energies the crystal can't form from H₂ at 1000 K and 1 bar (−0.71 eV for H).", "In that growth, with the Fermi level at the valence-band top, the formation energies, in the order in which the donors would pin it, are −1.03 eV for interstitial H (+), −0.34 eV for P on C (+), −0.27 eV for H on C (+), 0.76 eV for the H vacancy (+), 1.33 eV for interstitial P (+, spin 1), 1.56 eV for the P vacancy (+), 5.39 eV for P on H (2+) and 6.11 eV for C on H (+). For a lower form of the H vacancy (+), interstitial C (2+), a lower form of interstitial P (+, spin 1), interstitial P (3+), interstitial P (5+), a lower form of C on H (+), C on P (+), H on C (3+), P on C (3+) and a lower form of P on H (2+) there is only a rough estimate from PBEsol, by which each would pin the Fermi level later. Interstitial H (+) has 1 P at 1.40 Å.", "n-type limit: 0.60 eV, counted from the conduction-band bottom into the gap. With the Fermi level there, interstitial P (−) costs nothing. This is in the same growth.", "In that growth, with the Fermi level at the conduction-band bottom, the formation energies, in the order in which the acceptors would pin it, are −0.60 eV for interstitial P (−), −0.26 eV for the H vacancy (−), −0.13 eV for P on C (−), 0.17 eV for C on P (−), 0.34 eV for the P vacancy (−), 0.38 eV for interstitial H (−), 0.92 eV for P on H (2−), 0.49 eV for P on H (−, spin 1/2), 0.52 eV for H on C (−), 1.88 eV for H on P (2−), 2.11 eV for the C vacancy (2−), 1.16 eV for the C vacancy (−, spin 1/2), 4.16 eV for H on C (3−), 3.28 eV for interstitial C (2−), 7.24 eV for C on H (3−), 4.88 eV for C on H (2−, spin 1/2), 2.74 eV for interstitial C (−, spin 1/2) and 3.45 eV for C on H (−, spin 1). Where a defect costs more at a greater charge, by these energies it never takes that charge with the Fermi level in the gap. For a lower form of the C vacancy (2−), the C vacancy (4−), the P vacancy (3−), a lower form of interstitial C (2−), a lower form of C on H (−, spin 1), a lower form of H on C (−) and a lower form of H on C (3−) there is only a rough estimate from PBEsol, by which each would pin the Fermi level later. Interstitial P (−) has 1 C at 1.89 Å and 1 P at 2.07 Å, and 2 H atoms have moved 1.0 Å away from it.", "HSE06 often falls short in a gap this wide. DD-RSH-CAM, a hybrid whose exact exchange follows the crystal's screening in r²SCAN, puts the band edges 7.6 eV apart, by our DFT code and without spin–orbit coupling. With its edges in place of HSE06's, the same defects would give a p-type limit of 2.18 eV and an n-type limit of 1.44 eV. In our tests on four oxides and nitrides, published n-type limits lay within about 0.2 eV of DD-RSH-CAM's, and three p-type ones between the two hybrids'.", "The C vacancy (2+), the C vacancy (+), the H vacancy (3+), the H vacancy (2+), the P vacancy (3+), the P vacancy (2+), interstitial C (4+), interstitial H (3+), interstitial H (2+), interstitial P (2+), C on H (3+), C on H (2+), C on P (3+), C on P (2+), H on C (5+), H on C (4+), H on P (2+), H on P (+), P on C (5+), P on H (4+) and P on H (+) are left out, since each doesn't hold that charge here, and takes electrons from the valence band or from distant atoms. The H vacancy (3−), the P vacancy (5−), interstitial C (4−), interstitial H (3−), interstitial P (3−), C on H (5−), C on P (3−), H on C (2−), H on P (4−), H on P (−), P on C (3−), P on H (4−) and P on H (3−) are left out, since each doesn't hold that charge here, and gives electrons to the conduction band or to distant atoms. Whether a defect holds a charge was tested only in PBEsol or r²SCAN, so a state that is left out might be held with the Fermi level between r²SCAN's band edge and HSE06's. A hole or an electron in a wide orbital that is made of a band's own states is taken to move with that band's edge from r²SCAN to HSE06. The formation energies above include that change, which is 0.93 eV for P on H (2+), 0.41 eV for the C vacancy (−, spin 1/2) and 0.41 eV for C on H (2−, spin 1/2).", "The remaining notes are on the crystal's structure and ground state.", "Its volume ends 7% smaller than in the measured structure from which it began. The calculation leaves out thermal and zero-point expansion."]}, "run_times": {"this_property": ["Our DFT code, r²SCAN single point, 2 runs (62 atoms): 4 s (20 k-points) and 12 s (80 k-points) on 16 vCPUs (AMD EPYC).", "Our DFT code, r²SCAN single point with band energies, 4 runs (62 atoms): from 7 s (50 k-points, bands at 4 k-points) to 16 s (20 k-points, bands at 107 k-points) on 16 vCPUs (AMD EPYC), summing to 45 s.", "Our DFT code, HSE06 single point with band energies (62 atoms, 12 k-points, bands at 3 k-points): 3.7 min on 16 vCPUs (Intel Xeon).", "Our DFT code, r²SCAN DFPT Γ-point phonons, permittivity and Born charges with their ground state (62 atoms, 20 k-points, further k-points of its own for the field's response): 2.5 min on 16 vCPUs (Intel Xeon).", "pydefect, finite-size charge corrections, 265 runs: 2 to 3 s each on 4 vCPUs (AMD EPYC), summing to 10 min.", "Our DFT code, r²SCAN DFPT permittivity and Born charges with their ground state (62 atoms, 20 k-points, further k-points of its own for the field's response): 24 s on 16 vCPUs (Intel Xeon).", "Our DFT code, RPA@r²SCAN dielectric matrix at one q-point with its ground state (62 atoms, 2 k-points, 2,064 empty bands, 150 eV screening cutoff): 2.8 min on 16 vCPUs (Intel Xeon).", "Our DFT code, DD-RSH-CAM single point (62 atoms, 12 k-points): 2.4 min on 16 vCPUs (Intel Xeon).", "Our DFT code, DD-RSH-CAM's screened stand-in single point with band energies (62 atoms, 12 k-points, bands at 3 k-points): 3.1 min on 16 vCPUs (Intel Xeon).", "Its runs, timed or not, include those on the perfect crystal, and any on an element, but not those behind its hull of competing phases."]}}